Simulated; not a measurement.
{"formula": "MnIn2VCl6", "space_group": "P-1", "property": "refractive index and optical absorption", "method": {"name": "r²SCAN+U by independent particles, moved to HSE06's gap, without excitons, local fields, phonons or spin–orbit coupling", "program": "dft", "known_error": "We have no test on magnets, and in our tests on 54 other crystals with direct gaps over 1.2 eV, it missed the refractive index measured below the gap by 3% on average."}, "notes": ["In a magnet one shift for all transitions is crude, and those within an ion's own shell, which colour many such crystals, are missing.", "Spin–orbit coupling, which is left out, may change the gap and this spectrum.", "The onsets share the error of HSE06's gap. In our tests on 44 magnetic insulators of 3d metals, HSE06 missed the measured gap, mostly an edge of absorption, by 0.7 eV on average, and was usually too wide.", "Coordinates of k are in the reciprocal axes of the conventional cell.", "The remaining notes are on the crystal's structure and ground state.", "In our tests on five chlorides and bromides, the gap in r²SCAN with a U was up to 1.5 eV too narrow.", "r²SCAN+U can choose the wrong magnetic order, or give one to a crystal that really has none."], "structure": {"cell": {"a": 6.988, "b": 6.99, "c": 7.081, "alpha": 60.52, "beta": 60.49, "gamma": 89.95}, "sites": [["Mn", "1a", 0, 0, 0], ["In", "2i", 0.2458, 0.7449, 0.5003], ["V", "1e", 0.5, 0.5, 0], ["Cl", "2i", 0.2058, 0.2958, 0.0003], ["Cl", "2i", 0.2442, 0.261, 0.4957], ["Cl", "2i", 0.302, 0.8002, 0.9877]], "relaxed_in": "r²SCAN+U (U = 1.7 eV on Mn and 1 eV on V)", "starting_structure": "a calculated one from the Open Quantum Materials Database"}, "values": {"refractive_index_at_long_wavelengths": 2.01, "electronic_permittivity": 4.06, "refractive_index_at_589_nm": 2.08, "birefringence_at_long_wavelengths": 0.01, "birefringence_at_589_nm": 0.008, "abbe_number": 21, "onset_of_direct_absorption_at_1_per_μm_eV": 4.02, "onset_above_band_gap_eV": 0.7, "onset_of_direct_absorption_at_10_per_μm_eV": 4.71, "direct_absorption_at_589_nm_per_μm": 0, "efficiency_of_an_ideal_solar_cell_0.5_μm_thick_by_direct_absorption_percent": 0.5}, "ground_state": {"method": "r²SCAN+U", "program": "dft", "energy_above_hull_meV_per_atom": 31, "magnetic_order": "ferromagnetic"}, "notes_on_the_results": {"notes": ["Every transition is moved up by 0.79 eV, which makes the least direct gap 3.32 eV, as in HSE06. That is also its band gap.", "The transition across r²SCAN+U's least direct gap, at the zone-boundary point k = (0.5, −0.5, 0), is forbidden or nearly so: its Kane energy 2|p|²/m is under 0.01 eV. The first transition at that point whose mean Kane energy is 1 eV or more lies 1.09 eV higher.", "Direct absorption that is under 1 per μm, but can still matter in a thick piece, begins at the least direct gap of 3.32 eV.", "Some polarisation reaches 1 per μm at 3.85 eV, and at 4.12 eV all of them do, a spread of 0.27 eV. The first polarisation lies along a and the last nearly perpendicular to the ab plane, 80° apart.", "Up to 10 eV, the mean ε₂, smoothed by 0.1 eV, has a peak of 6.9 at 6.7 eV.", "The remaining notes are on the crystal's structure and ground state.", "The crystal's relaxation began in space group R-3 with 10 atoms in the primitive cell, and didn't keep that symmetry."]}, "run_times": {"this_property": ["HSE06 single point with band energies (10 atoms, 3×3×3 k-mesh, bands at 7 k-points, spin-polarised): 18 s on 16 vCPUs (AMD EPYC).", "r²SCAN+U single point with independent-particle optics (10 atoms, 210 k-points, 105-point k-mesh for the optics, 108 bands, k·p interpolation between the k-points, spin-polarised): 39 s on 16 vCPUs (AMD EPYC).", "r²SCAN+U single point with independent-particle optics (10 atoms, 210 k-points, 1 k-point for the optics, 31 empty bands, spin-polarised): 32 s on 16 vCPUs (AMD EPYC).", "Together these used 24 vCPU-minutes."]}}